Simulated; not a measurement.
{"formula": "Li2CaCeBr8", "space_group": "P-1", "property": "orbital make-up of the electronic states", "method": {"name": "r²SCAN+rVV10, with Löwdin's projections of the states", "program": "our DFT code", "known_error": "In our tests on 61 crystals, our DFT code and VASP agreed within 0.05 eV on a centre and 1 point on a share nine times in ten, but another choice of orbitals often changes a share by 10 to 60% of itself, and typically moves a centre by 0.1 eV, or by 0.3 for an early metal's d and 0.7 for a metal's p."}, "notes": ["Our DFT code projects the states on free atoms' orbitals, made orthogonal by Löwdin's method, and our own script averages over energy, so counts and shares are approximate.", "A shell's centre is the mean energy of the middle 80% of its filled states, over all its element's atoms, and its marks are the means around their 10% and 90% points. Its count includes its share of the bonds, so a formally empty shell has one too.", "Energies are from the valence-band top, and states are counted down to −12 eV, or −17 for Ce 5d and Br 4p. A shell may have gaps between its marks, so its centre is a mean and needn't be a level. Weight in a distant band can pull a mark far out, and the centre too.", "The shares of the highest filled and the lowest empty state are means over any states that are degenerate with them. Those within 0.3 eV can differ, since a flatter band nearby can outweigh that state.", "The rest of the states lies in shells that aren't named, such as most elements' outer s, or in no orbital, as between the atoms. Most metals' empty p shells aren't projected on, so their neighbours' counts and shares take in part of that weight.", "The empty d shell of Ca is projected on for the shares, and not for the counts.", "The d shells of Ca and Ce are wide enough to take in part of the neighbours' states, so their weight in the filled states can be too high.", "These states are calculated without spin–orbit coupling, which would split Br 4p and Ce 4f.", "The remaining notes are on the crystal's structure and ground state.", "r²SCAN leaves the 4f electron of trivalent Ce at the Fermi level, which can make an insulator a metal. A partly filled 4f shell has several states in r²SCAN, and a calculation can end in one that is up to 0.1 eV per atom above the lowest.", "The gap of a halide in r²SCAN+rVV10 is typically 25 to 35% too narrow, by our tests."], "caution": "The crystal's structure or ground state is in some doubt; see the notes after the results.", "structure": {"cell": {"a": 6.782, "b": 6.847, "c": 8.523, "alpha": 73.05, "beta": 89.74, "gamma": 77.74}, "sites": [["Li", "2i", 0.4532, 0.3535, 0.1729], ["Ca", "1a", 0, 0, 0], ["Ce", "1b", 0, 0, 0.5], ["Br", "2i", 0.0982, 0.2613, 0.1954], ["Br", "2i", 0.1205, 0.2339, 0.684], ["Br", "2i", 0.3818, 0.7515, 0.5407], ["Br", "2i", 0.395, 0.7431, 0.0672]], "relaxed_in": "r²SCAN+rVV10", "starting_structure": "a calculated one from the Alexandria database"}, "values": {"filled_shells": {"Ce 5d": {"electrons_per_atom": 2.0, "centre_eV": null, "lower_mark_eV": null, "upper_mark_eV": -1.2}, "Ce 4f": {"electrons_per_atom": 1.0, "centre_eV": -0.88, "lower_mark_eV": -1.6, "upper_mark_eV": -0.3}, "Br 4p": {"electrons_per_atom": 5.5, "centre_eV": -1.26, "lower_mark_eV": -2.4, "upper_mark_eV": -0.3}}, "shares_within_0.3_eV_of_the_valence_band_top_percent": {"Br 4p": 96, "Ce 4f": 2, "Ca 3d": 1, "the rest": 1}, "shares_within_0.3_eV_of_the_conduction_band_bottom_percent": {"Ce 4f": 96, "Br 4p": 4}, "shares_of_the_highest_filled_state_percent": {"Br 4p": 97, "Ce 4f": 2, "the rest": 1}, "shares_of_the_lowest_empty_state_percent": {"Ce 4f": 100}}, "ground_state": {"method": "r²SCAN+rVV10", "program": "our DFT code", "energy_above_hull_meV_per_atom": 39, "magnetic_order": "none"}, "notes_on_the_results": {"notes": ["Part of Ce 5d lies far down, among the s bands, which pull its lower mark down to −13.6 eV, and can pull its centre too, which comes out at −3.25 eV, so neither is given as a value.", "The remaining notes are on the crystal's structure and ground state.", "Its Ce comes out tetravalent, with no moment, which is doubtful in a compound without N, O, F or Cl: in our tests Ce was trivalent in all 30 such compounds that had a gap and a measured structure, though most of their formulas ask for that. So the real crystal, if it exists, may have moments on Ce, and then a narrower gap or none, whatever the method's usual error."]}, "run_times": {"this_property": ["Our DFT code, r²SCAN+rVV10 single point with density of states, 2 runs (12 atoms, 48 k-points, 567-point k-mesh for the density of states): 83 to 98 s each on 16 vCPUs (Intel Xeon).", "Of these, the runs added for the analysis of the shells (methods run: r²SCAN+rVV10) used 26 vCPU-minutes.", "Of these, the runs added for the analysis of the band edges (methods run: r²SCAN+rVV10) used 22 vCPU-minutes.", "A calculation may also rest on runs that weren't added for it."]}}